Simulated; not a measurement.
{"formula": "Lu2GeI2", "space_group": "R-3m", "property": "electric field gradients and quadrupole couplings", "method": {"name": "r²SCAN+rVV10", "program": "dft", "known_error": "In our tests on 74 crystals, 83 quadrupole couplings of various elements lay typically 10% from the measured ones, and within 25% four times in five, though small ones can be far off."}, "notes": ["The gradients are for atoms at rest. Vzz is the tensor's principal value of largest size. A coupling is the size of eQVzz/h, for the isotope's tabulated quadrupole moment Q (Stone, IAEA, INDC(NDS)-0833, 2021).", "Spin–orbit coupling is left out, which can move the gradients at and beside Lu and I. In our tests it moved some heavy elements' by next to nothing, and Bi's in Bi₂Se₃ by over half.", "The remaining notes are on the crystal's structure and ground state.", "With spin–orbit coupling a gap in r²SCAN+rVV10 is usually too narrow, so it needn't be nearer the real one than the gap without."], "caution": "The crystal's structure or ground state is in some doubt; see the notes after the results.", "structure": {"cell": {"a": 4.124, "c": 31.185}, "sites": [["Lu", "6c", 0, 0, 0.3812], ["Ge", "3a", 0, 0, 0], ["I", "6c", 0, 0, 0.2223]], "relaxed_in": "r²SCAN+rVV10", "starting_structure": "a calculated one, made by putting other elements into a structure from the Materials Project or the Crystallography Open Database and relaxing it with the learned potential PET-OMat"}, "values": {"sites": {"Lu": {"Vzz_1e21_V_per_m2": 1.33, "asymmetry": 0.0, "isotope": "175Lu", "quadrupole_coupling_size_MHz": 112, "highest_NQR_line_MHz": 24.1}, "Ge": {"Vzz_1e21_V_per_m2": 0.183, "asymmetry": 0.0, "isotope": "73Ge", "quadrupole_coupling_size_MHz": 0.865, "highest_NQR_line_MHz": 0.144}, "I": {"Vzz_1e21_V_per_m2": 1.03, "asymmetry": 0.0, "Vzz_axis": "along c", "isotope": "127I", "quadrupole_coupling_size_MHz": 17.1, "highest_NQR_line_MHz": 5.13}}}, "ground_state": {"method": "r²SCAN+rVV10", "program": "dft", "energy_above_hull_meV_per_atom": 0, "magnetic_order": "none"}, "notes_on_the_results": {"notes": ["By Löwdin's projections, I's p orbital along the axis of Vzz holds 1.75 electrons, and the two across it 1.74 each on average. These counts move charge from anions to cations, so they compare only between sites with like neighbours, and to about 0.03 electron. In our tests an imbalance of under 0.2 electron followed the gradient poorly.", "The remaining notes are on the crystal's structure and ground state.", "In r²SCAN+rVV10, a gap as narrow as this crystal's is often half the real one, or less."]}, "run_times": {"this_property": ["r²SCAN+rVV10 single point with electric field gradients (5 atoms, 338 k-points): 14 s on 4 vCPUs (Intel Xeon).", "r²SCAN+rVV10 single point (5 atoms, 338 k-points): 18 s on 4 vCPUs (Intel Xeon).", "Together these used 2.1 vCPU-minutes."]}}